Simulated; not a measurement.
{"formula": "MgZn2(AsO4)2", "space_group": "P2_1/c", "property": "lattice thermal conductivity", "of": {"temperature_K": 300}, "method": {"name": "the phonons' Boltzmann equation with three-phonon, four-phonon and isotope scattering, and wave-like tunnelling between branches, on forces from r²SCAN", "program": "The DFT code, phono3py 4.13 and FourPhonon 1.3, with our own scripts for the force constants", "known_error": "In our test of r²SCAN near 300 K on 44 crystals that are bonded in three dimensions, it lay typically 13% above single crystals' measured values and 50% above polycrystals', and one in ten was off by a factor of 2."}, "notes": ["The crystal is taken as perfectly ordered, and any mixing of its elements on one kind of site, as in a solid solution, would usually lower the conductivity, and greatly if their masses differ widely.", "The conductivity is a mean over directions, for the perfect lattice as it is at 0 K, whether or not that survives to this temperature.", "The force constants were fitted to the forces in 70 randomly displaced supercells, with Born charges found by perturbation theory with r²SCAN.", "The strongest bonds set the cubic forces' share, which says little of a loosely held atom.", "The carriers' medians are weighted by the heat that each mode carries, and that of the free path needn't be the product of the other two. These medians follow whichever modes still carry the heat, so more scattering can raise them.", "Branches are counted from the lowest at each wavevector.", "The phonons' mesh has 225 wavevectors, and a listed mode's share of the heat is that of all its equivalent wavevectors together. The modes nearest Γ also stand for the longer waves that the mesh misses, so their shares, and those of the lowest frequencies, depend on the mesh.", "Tunnelling between branches is in the conductivity, and is left out of the shares of the heat and of the medians.", "An element's sites are numbered in the order in which the structure lists them.", "Wavevectors q are in the reciprocal axes of the conventional cell.", "The remaining notes are on the crystal's structure and ground state.", "The gap in r²SCAN is typically 20 to 30% too narrow, by our tests."], "values": {"conductivity_W_per_m_K": 2.2, "conductivity_by_axis_W_per_m_K": {"a": 2.7, "b": 1.8, "c": 2.1}, "principal_conductivities_W_per_m_K": [1.8, 2.0, 2.7], "isotopically_pure_conductivity_W_per_m_K": 2.2, "conductivity_in_100_nm_grains_W_per_m_K": 1.8, "conductivity_by_axis_within_one_100_nm_grain_W_per_m_K": {"a": 2.3, "b": 1.5, "c": 1.8}, "frequency_below_which_heat_is_carried_in_100_nm_grains_cm-1": {"50%": 58, "90%": 240}, "percent_of_heat_by_the_lowest_three_branches_in_100_nm_grains": 60, "lattice_thermal_diffusivity_mm2_per_s": 0.93, "isochoric_heat_capacity_MJ_per_m3_K": 2.31, "heat_carriers": {"median_free_path_nm": 15, "median_speed_km_per_s": 2.4, "median_lifetime_ps": 5.3, "percent_of_heat_capacity_that_carries_half_the_heat": 0.76}, "frequency_below_which_heat_is_carried_cm-1": {"50%": 50, "90%": 194}, "percent_of_heat_by_frequency_cm-1": {"0 to 50": 51, "50 to 100": 25, "100 to 150": 10, "150 to 200": 5, "200 to 250": 2, "250 to 300": 3, "over 300": 5}, "percent_of_heat_by_branch": {"1": 25, "2": 24, "3": 18, "4": 3, "5": 1, "6": 2, "7 to 78": 26}, "modes_that_carry_the_most_heat": [{"branch": 3, "at": "q = (1/9, 0, 0)", "equivalent_wavevectors": 2, "frequency_cm-1": 49, "speed_km_per_s": 5.8, "lifetime_ps": 11, "percent_of_heat": 3.9}, {"branch": 1, "at": "q = (1/9, 0, 0)", "equivalent_wavevectors": 2, "frequency_cm-1": 21, "speed_km_per_s": 2.3, "lifetime_ps": 58, "percent_of_heat": 3.3}, {"branch": 1, "at": "q = (0, 0, 1/5)", "equivalent_wavevectors": 2, "frequency_cm-1": 23, "speed_km_per_s": 2.8, "lifetime_ps": 35, "percent_of_heat": 3.0}, {"branch": 2, "at": "q = (0, 1/5, 0)", "equivalent_wavevectors": 2, "frequency_cm-1": 23, "speed_km_per_s": 2.9, "lifetime_ps": 25, "percent_of_heat": 2.3}, {"branch": 3, "at": "q = (0, 1/5, 0)", "equivalent_wavevectors": 2, "frequency_cm-1": 38, "speed_km_per_s": 4.3, "lifetime_ps": 10, "percent_of_heat": 2.2}, {"branch": 1, "at": "q = (1/9, 0, −1/5)", "equivalent_wavevectors": 2, "frequency_cm-1": 23, "speed_km_per_s": 2.9, "lifetime_ps": 25, "percent_of_heat": 2.2}, {"branch": 3, "at": "q = (0, 1/5, 1/5)", "equivalent_wavevectors": 4, "frequency_cm-1": 56, "speed_km_per_s": 4.0, "lifetime_ps": 7.1, "percent_of_heat": 2.2}, {"branch": 3, "at": "q = (1/9, 0, −1/5)", "equivalent_wavevectors": 2, "frequency_cm-1": 48, "speed_km_per_s": 5.3, "lifetime_ps": 6.9, "percent_of_heat": 2.2}], "heat_capacity_weighted_anharmonic_linewidth_percent_of_frequency": 3.3, "cubic_forces_at_classical_thermal_displacements_percent_of_harmonic": 15, "four_phonon_percent_of_heat_carrying_phonons_scattering": 15, "tunnelling_percent_of_conductivity": 18}, "structure": {"cell": {"a": 5.296, "b": 8.401, "c": 8.871, "beta": 119.76}, "sites": [["Mg", "2a", 0, 0, 0], ["Zn", "4e", 0.0175, 0.1388, 0.6127], ["As", "4e", 0.3536, 0.6939, 0.3062], ["O", "4e", 0.1762, 0.6278, 0.7436], ["O", "4e", 0.2132, 0.5668, 0.1357], ["O", "4e", 0.2753, 0.6365, 0.4595], ["O", "4e", 0.2847, 0.1982, 0.1155]], "relaxed_in": "r²SCAN", "starting_structure": "a calculated one from the Materials Project"}, "ground_state": {"method": "r²SCAN", "program": "dft", "energy_above_hull_meV_per_atom": 0, "magnetic_order": "none"}, "notes_on_the_results": {"notes": ["The direction of the lowest principal value lies along b.", "The conductivity would be 16% higher without four-phonon scattering, and 1% lower in the relaxation-time approximation.", "Our own correction for the longest sound waves, which phono3py's mesh samples poorly, gives 14% of the conductivity.", "The grains' walls are taken to scatter every phonon. The conductivity in grains includes 0.40 W/(m K) of tunnelling, which was calculated again with the walls' scattering added to the modes' widths. The values by axis within one grain include tunnelling.", "Tunnelling isn't calculated again for the mean values without four-phonon scattering and with one isotope of each element, but is held at 0.40 W/(m K).", "By the fitted force constants, the lowest optical mode at Γ is 75 cm⁻¹, moving the atoms mostly along a, with 46% of its kinetic energy on O (21% on O4 and 20% on O3), 26% on As and 23% on Zn; and the lowest mode of the waves that double the cell, at q = (1/2, 0, 0), is 39 cm⁻¹, moving the atoms mostly along c, with 36% of its kinetic energy on Zn, 31% on O (12% on O3 and 12% on O2) and 30% on As. Under 40 cm⁻¹ the fit can be off by tens of cm⁻¹, and can hide a weak instability. A mode can be low because its atoms are heavy, so these shares needn't show which atom is held most loosely.", "A separate calculation of its harmonic spectrum, by frozen waves, found no imaginary mode at its own wavevectors."]}, "run_times": {"this_property": ["Drawing of randomly displaced supercells: 3 s on 4 vCPUs (Intel Xeon).", "r²SCAN single point, 34 runs: from 16 s (78 atoms, 4 k-points) to 3.1 min (78 atoms, 2×2×2 k-mesh) on 4 vCPUs, summing to 24 min.", "r²SCAN single point, 6 runs (130 atoms): from 3 s to 4 s (both of those: 4 k-points) on one H100 GPU, summing to 21 s.", "r²SCAN single point, 34 runs: from 7 s (78 atoms, 4 k-points) to 37 s (104 atoms, 4 k-points) on 16 vCPUs, summing to 10 min.", "r²SCAN DFPT permittivity and Born charges with their ground state (26 atoms, 36 k-points, further k-points of its own for the field's response): 51 s on 4 vCPUs (AMD EPYC).", "phono3py and FourPhonon, phonon Boltzmann transport with three-phonon scattering and randomly sampled four-phonon processes, after a fit of force constants to given forces (26 atoms, 225 three-phonon q-points): 7.3 min on 16 vCPUs (AMD EPYC).", "Together these used 6.3 vCPU-hours and 21 s of an H100."]}}